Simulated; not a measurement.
{"formula": "CdSe", "space_group": "F-43m", "property": "Raman spectrum", "method": {"name": "harmonic modes at Γ, from force constants by displacements in r²SCAN+rVV10, and Born charges and Raman tensors by perturbation theory in r²SCAN, with Placzek's formula for a powder's areas at 532 nm and 300 K, off resonance", "program": "The DFT code, with our own scripts for the modes, their symmetries and their areas", "known_error": "In our tests on 40 insulators, half of 110 measured Raman lines were met within 1.4%, and nine in ten within 7%; the line of largest area was the one that is measured strongest in 8 of 10 crystals (whose spectra we took from memory), and no efficiency was set against a measured one."}, "notes": ["Stability away from Γ wasn't calculated."], "caution": "Some of these results are doubtful; see the notes after them.", "values": {"lines_allowed_by_symmetry": 1, "strongest_line_cm-1": 168, "strongest_line_percent_of_area": 100, "strongest_line_efficiency_1e-9_per_cm_per_sr": 130, "total_efficiency_1e-9_per_cm_per_sr": 130, "lines": [{"frequency_cm-1": 168, "symmetry": "T2", "area_percent_of_strongest": 100, "kinetic_energy_and_motion": "Se 59%, Cd 41%"}], "optical_modes_by_where_symmetry_allows_them": {"Raman and infrared": "T2"}, "mean_electronic_permittivity": 6.53}, "measured": ["Measured on CdSe (P63mc): electronic permittivity 5.8 (from reflectivity near 600 cm-1, infrared reflection).", "Measured on CdSe (wurtzite, P63mc): electronic permittivity 6.1 (averaged).", "Measured on CdSe (P63mc): electronic permittivity 6.4."], "structure": {"cell": {"a": 6.102}, "sites": [["Cd", "4a", 0, 0, 0], ["Se", "4c", 0.25, 0.25, 0.25]], "relaxed_in": "r²SCAN+rVV10", "starting_structure": "a calculated one from the Materials Project"}, "ground_state": {"method": "r²SCAN+rVV10", "program": "dft", "energy_above_hull_meV_per_atom": 0, "magnetic_order": "none"}, "notes_on_the_results": {"notes": ["With a least direct gap of only 1.02 eV in r²SCAN+rVV10, the Raman strengths are rough, and in our test a gap of 1.2 eV gave ZnO the wrong strongest line. They grow fast as a gap narrows, so any error in the gap shows in them, and a laser of 2.33 eV that is near the real gap, or above it, gives other strengths, by resonance.", "Polar modes are given at their transverse frequencies, with only the Raman area that is scattered near those. Their longitudinal and oblique waves scatter at other frequencies, up to 206 cm⁻¹, and are left out of the lines, the total and the shares.", "The remaining notes are on the crystal's structure and ground state.", "At its size, the gap in r²SCAN+rVV10 is typically 20 to 40% too narrow, by our tests, and can be under half the real one."]}, "run_times": {"this_property": ["r²SCAN+rVV10 finite-difference Γ-point phonons with their ground state (2 atoms, 7×7×7 k-mesh): 15 s on 4 vCPUs (Intel Xeon 6975P-C).", "r²SCAN DFPT permittivity and Born charges with their ground state (2 atoms, 7×7×7 k-mesh, 10×10×10 k-mesh for the field's response in a reduced basis): 47 s on 4 vCPUs (AMD EPYC).", "r²SCAN DFPT Raman tensors and χ⁽²⁾ with their ground state (2 atoms, 6×6×6 k-mesh, 8×8×8 k-mesh for the field's response in a reduced basis): 42 s on 16 vCPUs (AMD EPYC).", "Together these used 15 vCPU-minutes."]}}